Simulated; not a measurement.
{"material": "amorphous Si₇₂Ta₂₈ oxynitride with 8% N", "family": "silicate, aluminate and oxynitride glasses", "design": {"Al": 0, "Mg": 0, "Sr": 0, "La": 0, "Y": 0, "Sc": 0, "Ta": 28, "Ti": 0, "nitrogen": 8}, "nominal_atomic_percent": {"Si": 23.55, "Ta": 9.16, "O": 61.91, "N": 5.38}, "method": "A learned potential (a NEP fitted to r²SCAN) cooled 16 melts of about 399 atoms from 3916 K at 7 K/ps in LAMMPS. Anions were kept from pairing in the melts, and any percentage of N in the name is of the anions. The densities and neighbours are the potential's, at 300 K, over the 16 that stayed amorphous. The mean coordination counts the anions around a cation, which lie within 2.1 Å of Si and 2.6 Å of Ta, or 0.1 Å more for nitrogen. The neighbours are counted in the same way. The rest are means over small cells, which the potential quenched faster. r²SCAN in the DFT code relaxed the atoms without spin, in a cell whose volume the potential had set, and HSE06 was run on the result. A gap lies between a cell's highest filled and lowest empty levels at Γ, so tail and defect states count. The formation energy is from the elements' crystals and O₂ and N₂ molecules, with no correction. The quench is many orders of magnitude faster than any real melt's, and the glass has no hydrogen or pores, so a deposited film may be denser or lighter. This composition may crystallise, unmix or lose nitrogen when it is really melted.", "check_against_measurements": {"summary": "This method's density was compared with 56 measurements on bulk silicate, aluminate and oxynitride glasses, of which 23 were new after the potential's last refit. It was 4% low on average and 11% low at worst, in the only glass with Ta, and a change between two glasses was off by 3.7% (root mean square). Only one glass had Ti, and every one with nitrogen also had Mg, Sr, Sc, Y or La. The number density is the same quantity over the known mean mass, so it has the same errors. No deposited film was compared, and nor was any gap, formation energy or coordination number.", "properties": {"density": {"bar": "met", "least_change_taken_as_resolved": "8%"}, "number density": {"bar": "met", "least_change_taken_as_resolved": "8%"}}}, "density_g_per_cm3": {"mean": 3.639, "standard_error": 0.026}, "atoms_per_nm3": {"mean": 64.748, "standard_error": 0.412}, "mean_coordination": {"mean": 4.294, "standard_error": 0.006}, "formation_energy_ev_per_atom": {"mean": -2.734, "standard_error": 0.013}, "r2scan_gap_ev": {"mean": 3.414, "standard_error": 0.151}, "hse06_gap_ev": {"mean": 4.382, "standard_error": 0.152}, "each_glass_density_g_per_cm3": [3.674, 3.63, 3.715, 3.565, 3.617, 3.553, 3.564, 3.483, 3.771, 3.69, 3.787, 3.661, 3.54, 3.515, 3.622, 3.835], "neighbours": {"Si": {"O": {"number": 3.664, "distance_angstrom": 1.627}, "N": {"number": 0.338, "distance_angstrom": 1.717}}, "Ta": {"O": {"number": 4.313, "distance_angstrom": 1.955}, "N": {"number": 0.733, "distance_angstrom": 2.001}}}, "small_cells": {"asked": 6, "relaxed": 6, "with_hse06": 6, "whose_relaxation_ended_early": 0, "with_crystalline_order": 0}, "run_times": ["a learned potential's quench at 7 K/ps in LAMMPS, 4 melts to a run, 4 runs (397 to 401 atoms): 2,988 to 3,151 s each on 4 vCPUs (Intel Xeon).", "a learned potential's quench of 6 small cells in LAMMPS (80 atoms): 145 s on 4 vCPUs (AMD EPYC).", "r²SCAN relaxation, 6 runs (80 to 83 atoms): 34 to 46 s each on 16 vCPUs (AMD EPYC).", "r²SCAN single point, 6 runs (80 to 83 atoms): 5 to 12 s each on 16 vCPUs (AMD EPYC, Intel Xeon).", "HSE06 single point, 6 runs (80 to 83 atoms): 14 to 42 s each on 16 vCPUs (AMD EPYC, Intel Xeon)."]}